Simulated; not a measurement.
{"property": "XPS core-level shifts at a defect", "host": "α-quartz SiO₂", "formula": "SiO2", "space_group": "P3_221", "defect": "Hg on a site of Si", "symbol": "Hg_Si(-2)", "charge": -2, "series": ["Core-level shifts of the host's atoms around a guest on a site of Si in α-quartz SiO₂"], "method": "Every value is calculated by DFT, and not measured, in the plane-wave PAW program VASP 6.6.1. The cell has 144 sites, on a lattice from r²SCAN in our DFT code, with one mean-value k-point, a cutoff of 410 eV and the PAW files Hg, O and Si_GW. The start is the lowest state of this charge in an earlier search of many sites, shapes and spins, in r²SCAN and HSE06. Its relaxation is in the meta-GGA r²SCAN, as a closed shell. That state's bonds, charges and core levels are used to choose at most three atoms, within 5.5 Å of the defect. On that structure, r²SCAN, the screened hybrid HSE06 and the GGA PBEsol give each one's binding energy as the difference of two total energies (ΔSCF), without and with a whole core hole. Its electron leaves the cell, the valence electrons relax, and the atoms and the other core electrons are held. The hole has no spin, and there is no spin–orbit coupling. Such an energy holds a constant of the PAW file, so only its shift is given, from a reference in the same supercell. Our own code aligns each cell with the perfect one by its far atoms' core levels, and takes out the potential of a charged defect's images, as Kumagai and Oba's point charges (Phys. Rev. B 89, 195205) in the crystal's calculated static permittivity. Bader charges are from critic2, with the smooth valence density summed in the whole density's basins, so they can differ from all-electron ones. The warm-ups start from neutral atoms' density, which in a charged cell draws a harmless warning from VASP's mixer (BRMIX).", "definitions": "A positive shift is to a higher binding energy. It's that between two peaks of one sample, with one Fermi level, in the limit of few defects. A defect that moves the Fermi level also moves all the peaks together, which isn't counted. A charged defect's own potential is counted, with no screening by free carriers or by a nearby defect of the other sign. The initial-state part is from the Kohn–Sham core level in the ground state, and the screening part is the rest, which is negative where the electrons screen the hole better than at the reference. The final state is the one that an SCF with a closed shell reached, and there are no satellites, widths or intensities. Few atoms lie beside a dilute defect, so a shift doesn't show that its peak could be seen. A small v is a vacancy.", "lab_check": "This method missed its lab check, whose mark was a mean miss of 25%. On 36 shifts of a host's atom with one or two known bonds changed, r²SCAN's mean miss was 0.63 eV, or 56% of the measured shifts' mean size (59% in HSE06 and 52% in PBEsol). Of the 34 that were measured at 0.3 eV or more, it gave 33 the right sign and 1 almost no shift, but it gave the smaller shift of Si–H in silicon the wrong sign. All are lines of O, C, Si, Ge or As, so no metal's line was checked, and none was measured at a lone defect in a bulk crystal. They are of the same bond at a surface, at an interface or in a film, where its strain, screening and charge differ. Our shift was too large in 13 of the 14 where our defect was charged (mostly O–H), and too small in 15 of the 22 where it was neutral. On 6 shifts between two forms of a guest, mostly in heavily doped or implanted samples, r²SCAN's mean miss was 2.55 eV (89%), with every sign right. Most of that miss is from two shifts in SiO₂ between forms of opposite charge, which it made about 2.5 times too large.", "known_error": "In our tests in r²SCAN, a cell about twice as large moved 35 shifts at 16 charged defects by a mean 0.02 eV (1.5% of their mean size) and at most 0.08, and 12 shifts at 6 neutral ones by a mean 0.04 eV (6%) and at most 0.15, at a deep defect in silicon. A cutoff of 600 eV with harder PAW files for the light elements moved 20 shifts by a mean 0.01 eV (0.7%). Like atoms' core levels in the perfect cells differ by up to 0.04 eV, and mostly by under 0.01, so a shift of under 0.1 eV means little. Searching 47 defects again, with three times the random moves, found a state that was over 0.1 eV lower at 5 of their 154 stable charges (3%), all in oxides.", "notes": ["Hg's own line isn't given, as this defect is the reference for Hg's other forms in this crystal.", "In our tests on a few gas molecules, the frozen core of this PAW file for Si made Si 2p shifts about 10% larger than all-electron ΔSCF's in PySCF with bonds to F or Cl, and about 20% with bonds to O."], "lines": [{"line": "O 1s", "atom": "O2", "which": "the O whose bonds the defect changes most, or one of several such, which is on or near a site of its own, 2.1 Å from the nearest part of the defect", "neighbours_in_r²SCAN": "1 Si at 1.57 Å and 1 Hg at 2.13 Å", "Bader_charge_in_r²SCAN_e": -1.4, "against": "the line of O in the perfect crystal", "shift_eV": {"r²SCAN": -4.11, "HSE06": -4.09, "PBEsol": -3.95}, "agreement_between_methods": "The three methods agree on the sign. They span 0.16 eV, or 4% of their mean size.", "parts_in_r²SCAN_eV": {"initial_state": -3.13, "screening": -0.98}, "alignment_and_images_included_in_r²SCAN_eV": -1.43, "reference_sites_in_r²SCAN": [{"neighbours": "2 Si at 1.61 to 1.62 Å", "Bader_charge_e": -1.62}]}, {"line": "O 1s", "atom": "O5", "which": "of the O at and around the defect, the one with the largest initial-state shift, which is on or near a site of its own, 2.2 Å from the nearest part of the defect", "neighbours_in_r²SCAN": "1 Si at 1.56 Å and 1 Hg at 2.25 Å", "Bader_charge_in_r²SCAN_e": -1.48, "against": "the line of O in the perfect crystal", "shift_eV": {"r²SCAN": -4.75, "HSE06": -4.75, "PBEsol": -4.59}, "agreement_between_methods": "The three methods agree on the sign. They span 0.16 eV, or 3% of their mean size.", "parts_in_r²SCAN_eV": {"initial_state": -3.93, "screening": -0.82}, "alignment_and_images_included_in_r²SCAN_eV": -1.43, "reference_sites_in_r²SCAN": [{"neighbours": "2 Si at 1.61 to 1.62 Å", "Bader_charge_e": -1.62}]}, {"line": "Si 2p", "atom": "Si11", "which": "of the Si at and around the defect, the one with the largest initial-state shift, which is on or near a site of its own, 3.4 Å from the nearest part of the defect", "neighbours_in_r²SCAN": "4 O at 1.56 to 1.65 Å", "Bader_charge_in_r²SCAN_e": 3.2, "against": "the line of Si in the perfect crystal", "shift_eV": {"r²SCAN": -2.81, "HSE06": -2.82, "PBEsol": -2.75}, "agreement_between_methods": "The three methods agree on the sign. They span 0.07 eV, or 3% of their mean size.", "parts_in_r²SCAN_eV": {"initial_state": -2.65, "screening": -0.16}, "alignment_and_images_included_in_r²SCAN_eV": -1.38, "reference_sites_in_r²SCAN": [{"neighbours": "4 O at 1.61 to 1.62 Å", "Bader_charge_e": 3.23}]}], "structure_in_r²SCAN": {"shape": "One Hg lies on a 4-fold site of Si, with 4 O at 2.13 to 2.25 Å.", "largest_force_eV_per_Å": 0.03, "triplet_above_the_closed_shell_at_this_structure_and_k_point_eV": 4.18, "nearest_and_most_shifted_atoms": {"columns": "atom, x, y and z (Å from the defect's middle), Bader charge (e), and initial-state shift (eV; O 1s and Si 2p) from its own site in the perfect crystal, or for one of the defect's own atoms from its reference", "rows": ["Hg1 0.000 0.000 0.000 +1.08 –", "O2 -1.010 -1.197 1.437 -1.40 -3.13", "O3 -0.293 1.885 -0.961 -1.43 -3.37", "O4 2.146 0.337 0.370 -1.46 -3.65", "O5 -0.086 -1.416 -1.744 -1.48 -3.93", "Si6 -2.436 -0.621 1.760 +3.20 -2.29", "Si7 -1.440 1.982 -2.026 +3.19 -2.42", "Si8 2.730 -0.413 1.613 +3.19 -2.47", "O9 -0.524 2.364 2.214 -1.62 -1.32", "O10 -3.315 -0.022 0.505 -1.62 -1.59", "Si11 0.989 -2.504 -2.024 +3.20 -2.65", "O12 1.966 -1.767 2.133 -1.62 -1.68", "O13 -2.283 0.656 -2.482 -1.62 -1.64", "O14 1.940 -3.038 -0.783 -1.62 -1.78", "O15 -2.407 0.595 2.866 -1.62 -1.54", "O16 2.705 0.526 -2.605 -1.62 -1.49"]}, "primitive_cell_Å": ["4.9192 0.0000 0.0000", "-2.4596 4.2602 0.0000", "0.0000 0.0000 5.4160"], "supercell_matrix": [[-2, 1, 0], [-2, -3, 0], [2, 1, 2]], "nearest_image_Å": 13}, "run_times": ["r²SCAN relaxation in VASP, with core levels and a triplet's single point (144 atoms): 983 s on 16 vCPUs (AMD EPYC).", "r²SCAN relaxation of the perfect cell in VASP, with core levels and Bader charges (144 atoms): 271 s on 16 vCPUs (Intel Xeon).", "r²SCAN single point in VASP, and its Bader charges in critic2, 2 runs (144 atoms): 188 to 191 s each on 16 vCPUs (AMD EPYC, Intel Xeon).", "r²SCAN single points without a core hole and with each, in VASP, from a semilocal warm-up, 3 runs (144 atoms): 248 to 1,040 s each on 16 vCPUs (AMD EPYC, Intel Xeon).", "HSE06 single point without a core hole, in VASP, from a semilocal warm-up, 2 runs (144 atoms): 595 to 608 s each on 16 vCPUs (AMD EPYC).", "HSE06 single point with a core hole, in VASP, from a semilocal warm-up, 5 runs (144 atoms): 631 to 1,154 s each on 16 vCPUs (AMD EPYC).", "PBEsol single points without a core hole and with each, in VASP, from a semilocal warm-up, 3 runs (144 atoms): 152 to 343 s each on 16 vCPUs (AMD EPYC).", "PBEsol single point without a core hole, in VASP, from a semilocal warm-up (144 atoms): 74 s on 16 vCPUs (Intel Xeon)."]}